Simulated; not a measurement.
{"formula": "Ag2OF2", "space_group": "C2/m", "property": "band gap", "method": {"name": "HSE06, without phonons or spin–orbit coupling", "program": "dft", "known_error": "We have no test on such magnets, and in our tests on 44 magnetic insulators of 3d metals HSE06 missed the measured gap by 0.7 eV on average."}, "notes": ["Whether the gap is direct is judged in the zone of the magnetic cell, which is twice as large as the crystal's primitive cell and folds its bands.", "The remaining notes are on the crystal's structure and ground state.", "r²SCAN can choose the wrong magnetic order, or give one to a crystal that really has none."], "structure": {"cell": {"a": 14.534, "b": 3.359, "c": 6.675, "beta": 107.65}, "sites": [["Ag", "4i", 0.1457, 0, 0.3418], ["Ag", "4i", 0.1722, 0, 0.864], ["O", "4i", 0.0021, 0, 0.5951], ["F", "4i", 0.3143, 0, 0.3796], ["F", "4i", 0.3621, 0, 0.9173]], "relaxed_in": "r²SCAN", "starting_structure": "a calculated one from the Alexandria database"}, "values": {"band_gap_eV": 1.58, "gap_type": "direct", "least_direct_gap_eV": 1.58, "sizes_of_the_largest_moments_within_atomic_spheres_μB": {"O": 0.52, "Ag": 0.11}}, "ground_state": {"method": "r²SCAN", "program": "dft", "energy_above_hull_meV_per_atom": 63, "band_gap_eV": 0.53, "magnetic_order": "antiferromagnetic"}, "notes_on_the_results": {"notes": ["The remaining notes are on the crystal's structure and ground state.", "The crystal's relaxation began in space group P-1 with 10 atoms in the primitive cell, and ended within 0.03 Å of the higher symmetry of space group C2/m."]}, "run_times": {"this_property": ["HSE06 single point with band energies (20 atoms, 3×3×3 k-mesh, bands at 8 k-points, spin-polarised): 2.1 min on 16 vCPUs (AMD EPYC)."]}}